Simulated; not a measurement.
{"formula": "Sr3Sc4O9", "space_group": "R3", "property": "phonon spectrum", "method": {"name": "harmonic phonons by finite displacements in r²SCAN", "program": "Our DFT code for the forces and phonopy 4.13 for the interpolation, with our own scripts for the force constants and sums", "known_error": "In our tests of r²SCAN, 11 of 136 crystals with a measured structure had an imaginary mode, and in 7 crystals whose lowest mode was at 20i to 73i cm⁻¹, VASP's lay within 9 cm⁻¹ of it."}, "notes": ["The force constants are from frozen waves at 4 distinct wavevectors, on a superlattice that is at least 11 Å across.", "The LO–TO splitting is from Born charges and ε∞ found by perturbation theory in our DFT code with r²SCAN.", "The zone's boundary is listed only where a wave doubles the cell.", "The dispersion's lines are in the reciprocal axes of the conventional cell, and run from Γ up to the wave that doubles the primitive cell. A point with * is interpolated, which is least sure for the lowest branches, and can make a real mode imaginary. At ζ = 0 the longitudinal modes have their shift for that direction.", "A negative frequency is an imaginary one.", "Wavevectors q are in the reciprocal axes of the conventional cell.", "The remaining notes are on the crystal's structure and ground state.", "The gap in r²SCAN is typically 20 to 30% too narrow, by our tests."], "caution": "Some of these results are doubtful; see the notes after them.", "values": {"has_imaginary_modes": true, "most_imaginary_frequency_cm-1": -16, "most_imaginary_at": "q = (0, 1/2, 1)", "highest_frequency_cm-1": 732, "optical_frequencies_at_gamma_cm-1": [41, 106, 106, 115, 115, 132, 155, 157, 157, 180, 180, 184, 204, 204, 210, 228, 228, 245, 264, 300, 301, 301, 317, 317, 346, 346, 354, 367, 368, 368, 389, 389, 396, 396, 461, 474, 474, 499, 511, 511, 521, 521, 599, 673, 732], "frequencies_at_zone_boundary_cm-1": {"q = (0, 1/2, 1)": [-16, 33, 65, 82, 112, 114, 116, 127, 133, 160, 166, 180, 186, 201, 214, 222, 237, 242, 253, 259, 268, 274, 287, 294, 299, 305, 308, 320, 329, 337, 362, 373, 379, 385, 412, 424, 436, 462, 473, 494, 507, 516, 520, 538, 612, 634, 673, 705], "q = (1/2, 0, 1/2)": [12, 41, 62, 81, 110, 114, 117, 118, 136, 155, 168, 179, 186, 203, 215, 222, 233, 239, 249, 256, 266, 280, 281, 290, 307, 314, 315, 320, 334, 341, 354, 357, 383, 390, 410, 433, 438, 467, 476, 490, 504, 515, 524, 527, 603, 632, 698, 700], "q = (0, 0, 3/2)": [51, 51, 63, 81, 81, 125, 144, 144, 146, 151, 151, 153, 169, 169, 180, 210, 216, 216, 230, 230, 242, 264, 276, 285, 285, 329, 329, 348, 348, 371, 371, 382, 382, 394, 394, 431, 445, 474, 474, 480, 509, 509, 520, 522, 522, 672, 719, 722]}, "dispersion_cm-1": {"(ζ, 0, 0)": {"ζ = 0": [0, 0, 0, 41, 106, 115, 115, 119, 132, 155, 157, 163, 180, 183, 184, 204, 210, 210, 228, 232, 245, 264, 300, 301, 309, 317, 323, 346, 354, 362, 367, 368, 385, 389, 395, 396, 423, 461, 474, 499, 504, 511, 519, 521, 599, 673, 674, 732], "ζ = 3/4*": [39, 56, 73, 95, 105, 120, 123, 130, 141, 149, 156, 164, 177, 185, 197, 211, 214, 228, 231, 247, 256, 277, 284, 293, 307, 319, 326, 334, 343, 347, 352, 371, 389, 397, 401, 417, 435, 464, 475, 494, 506, 513, 521, 525, 579, 654, 698, 712], "ζ = 3/2": [-16, 33, 65, 82, 112, 114, 116, 127, 133, 160, 166, 180, 186, 201, 214, 222, 237, 242, 253, 259, 268, 274, 287, 294, 299, 305, 308, 320, 329, 337, 362, 373, 379, 385, 412, 424, 436, 462, 473, 494, 507, 516, 520, 538, 612, 634, 673, 705]}, "(ζ, ζ, 0)": {"ζ = 0": [0, 0, 0, 41, 106, 115, 115, 119, 132, 155, 157, 163, 180, 183, 184, 204, 210, 210, 228, 232, 245, 264, 300, 301, 309, 317, 323, 346, 354, 362, 367, 368, 385, 389, 395, 396, 423, 461, 474, 499, 504, 511, 519, 521, 599, 673, 674, 732], "ζ = 1/3*": [33, 74, 79, 91, 94, 103, 108, 127, 137, 165, 172, 186, 201, 206, 213, 218, 230, 238, 242, 247, 267, 277, 289, 292, 299, 309, 317, 334, 342, 347, 361, 364, 373, 386, 401, 409, 435, 471, 483, 486, 500, 520, 526, 536, 616, 625, 690, 693], "ζ = 1/2": [-16, 33, 65, 82, 112, 114, 116, 127, 133, 160, 166, 180, 186, 201, 214, 222, 237, 242, 253, 259, 268, 274, 287, 294, 299, 305, 308, 320, 329, 337, 362, 373, 379, 385, 412, 424, 436, 462, 473, 494, 507, 516, 520, 538, 612, 634, 673, 705]}, "(0, 0, ζ)": {"ζ = 0": [0, 0, 0, 75, 106, 106, 115, 115, 132, 155, 157, 157, 180, 180, 192, 204, 204, 211, 228, 228, 245, 264, 301, 301, 317, 317, 346, 346, 347, 367, 368, 368, 389, 389, 396, 396, 460, 474, 474, 490, 511, 511, 516, 521, 521, 672, 708, 732], "ζ = 3/4*": [32, 32, 62, 91, 94, 95, 129, 129, 134, 154, 155, 155, 171, 179, 188, 206, 208, 214, 229, 231, 244, 263, 293, 295, 304, 317, 331, 339, 355, 364, 372, 383, 388, 395, 396, 405, 454, 473, 474, 486, 509, 511, 518, 521, 522, 672, 711, 729], "ζ = 3/2": [51, 51, 63, 81, 81, 125, 144, 144, 146, 151, 151, 153, 169, 169, 180, 210, 216, 216, 230, 230, 242, 264, 276, 285, 285, 329, 329, 348, 348, 371, 371, 382, 382, 394, 394, 431, 445, 474, 474, 480, 509, 509, 520, 522, 522, 672, 719, 722]}}, "density_of_states": {"bin_width_cm-1": 40, "percent_of_modes": [2, 4, 8, 8, 8, 9, 7, 10, 9, 7, 5, 4, 7, 4, 1, 2, 1, 3, 0], "percent_imaginary": "<0.1"}, "mean_frequency_cm-1": null, "zero_point_energy_meV_per_atom": null, "vibrational_entropy_J_per_K_mol_atoms": null, "isochoric_heat_capacity_J_per_K_mol_atoms": null}, "structure": {"cell": {"a": 5.671, "c": 23.6}, "sites": [["Sr", "3a", 0, 0, 0], ["Sr", "3a", 0, 0, 0.1686], ["Sr", "3a", 0, 0, 0.5774], ["Sc", "3a", 0, 0, 0.3029], ["Sc", "3a", 0, 0, 0.4276], ["Sc", "3a", 0, 0, 0.7415], ["Sc", "3a", 0, 0, 0.8669], ["O", "9b", 0.0127, 0.5733, 0.0294], ["O", "9b", 0.1068, 0.3347, 0.9182], ["O", "9b", 0.1151, 0.7735, 0.4763]], "relaxed_in": "r²SCAN", "starting_structure": "a calculated one from the Alexandria database"}, "ground_state": {"method": "r²SCAN", "program": "our DFT code", "energy_above_hull_meV_per_atom": 39, "magnetic_order": "none"}, "notes_on_the_results": {"notes": ["There are imaginary modes at 1 of the 4 wavevectors that were calculated. The lowest calculated mode is 16i cm⁻¹ at q = (0, 1/2, 1). It has 63% of its kinetic energy on Sr and 32% on O. O moves furthest. So the crystal would probably distort at 0 K, unless zero-point motion prevents it. Heat can make such a structure stable, which harmonic phonons can't show.", "The optical frequencies at Γ are without the shift of the longitudinal modes, which takes none above the highest.", "The sums over the modes don't count as values, since they need every mode to be real. With every imaginary mode taken as a real one of the same size, the sums over the zone give a mean frequency of 313 cm⁻¹, a zero-point energy of 58.3 meV per atom, and at 298 K an entropy of 22.1 and a heat capacity of 20.2 J/(K·mol of atoms). The lowest gap in the spectrum runs from 616 to 625 cm⁻¹."]}, "run_times": {"this_property": ["Our DFT code, r²SCAN single point, 33 runs (16 atoms, 4×4×4 k-mesh): 16 to 45 s each on 4 vCPUs (AMD EPYC), summing to 16 min.", "Our DFT code, r²SCAN single point, 112 runs (32 atoms, 32 k-points): 13 to 34 s each on 16 vCPUs, summing to 32 min.", "Our DFT code, r²SCAN DFPT permittivity and Born charges with their ground state (16 atoms, 49 k-points, further k-points of its own for the field's response): 10 s on 16 vCPUs (AMD EPYC).", "phonopy, phonon spectrum and thermal properties from given force constants (16 atoms): 19 s on 4 vCPUs (Intel Xeon).", "phonopy, phonon density of states from given force constants (16 atoms): 9 s on 4 vCPUs (Intel Xeon).", "phonopy, phonon dispersion from given force constants (16 atoms): 2 s on 4 vCPUs (Intel Xeon).", "Together these used 9.7 vCPU-hours."]}}